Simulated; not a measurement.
{"title": "GeH₂ leaving (*Si)GeH₃, on Si₀.₅Ge₀.₅(100)-(2×1), with one H on each dimer atom (after 2 H₂), at site 5", "sort": "elimination of a divalent product", "process": "chemical etching, by neutral molecules or atoms in a vacuum, with no ions, light or solvent", "equation": "(*Si)GeH₃ → *SiH + GeH₂(g)", "notation": "A star marks an atom that is bound to the rest of the solid, a dot a dangling bond, and (g) one molecule or atom in the gas.", "surface": "Si₀.₅Ge₀.₅(100)-(2×1), with one H on each dimer atom. The surface had already been through (*Ge)(*Si)(*SiH)GeH + H₂(g) → (*Ge)(*Si)GeH₂ + *SiH₂. Then came (*Ge)(*Si)GeH₂ + H₂(g) → (*Si)GeH₃ + *GeH. Each earlier step gave the lowest such product that a search found, whatever its barrier.", "series": [{"series": "A surface atom hands back one end group and leaves with two (the atom's end groups: H₃; the atom's bonds to the solid: 1; the earlier steps: 2 × H₂; the group that moves: H)", "what_changes": "the surface and its site", "here": "Si₀.₅Ge₀.₅(100)-(2×1), with one H on each dimer atom; site 5; (*Si)GeH₃"}], "method": {"slab": "The slab was cut from the bulk crystal, with 7 atomic layers and an H-capped back. The lowest 2 layers and their H are held. For this record DFT relaxed all but the 32 held atoms of the slab's 84 (Ge₂₈Si₂₈H₂₈), in a periodic cell of 11.07 by 11.07 Å at 90° (1.22 nm²) that is 25 Å high. The cell's sides and the held atoms' places were set beforehand, with our DFT code, another plane-wave PAW code.", "dft": "Plane-wave PAW DFT in VASP 6.6.1, with a cutoff of 500 eV, a 2×2 mesh of k-points shifted from Γ by 0.5 and 0.5 of a step, Gaussian smearing of 0.01 eV and a dipole correction. Each gas is one molecule in a box, at the same cutoff. The PAW datasets are VASP's Ge_GW, Ge_d, H_GW and Si, whose projectors are applied in real space on slabs. Of an element's two, the one with the d shell as valence is for its atoms in the bonds that the search named, those that leave, those bound to N, O or F before the step, and a gas's. Structures were converged on r²SCAN+rVV10's own forces, to 0.03 eV/Å unless a doubt says otherwise, by our optimiser, in which a learned potential only chooses the next point. Each energy is then a single point from a fresh start, with its total moment held at a whole number. Where a closed shell on a slab had orbitals that polarise easily, or a narrow gap, a start with opposed moments was tried too, and a triplet if that won, if the gap was narrow or, in r²SCAN+rVV10, if one atom had filled and empty levels close together. A molecule with a small gap was tried at other total moments. Other methods began from r²SCAN+rVV10's moments, and on a slab kept an open shell's total. The lowest state is given, and that search can miss a lower one. The values in HSE06-D3(BJ), rev-vdW-DF2 and RPBE are such single points on r²SCAN+rVV10's structures, and not those methods' own minima or saddles. RPBE has no dispersion term, so can put a state that dispersion binds, as it does a large adsorbed molecule, far too high. Short launches in RPBE start each run, seed its spins, and print the charges of r²SCAN+rVV10's orbitals, which they then hold still. Their energies and forces, of which VASP can warn, aren't used. HSE06's exact exchange is on VASP's coarser grid (PRECFOCK = Fast), which by an estimate puts about 1% of such cases off by 0.02 to 0.05 eV, or over 10% of a small value.", "search": "Paths were searched with the potential PET-MAD (PET-MAD-S 1.6, learned from r²SCAN without spin), with D3(BJ) added. From 3 choices of reacting atoms it relaxed 112 poses with the bonds half made, tried to climb from 18 of them to saddles, and drove the bonds from 26 other starts, and found 2 paths, repeats included. 4 of the lowest paths were then tried in DFT. The record gives the lowest, preferring those without side reactions. Each saddle has a negative curvature in DFT, and was followed down on both sides. A lower path, or another reaction altogether, may exist. Beside those counts, a second search from 37 new starts, with another learned potential, offered DFT two further paths. The path that is given came from it. The lowest product was also sought by a second search, from new starts.", "clusters": "A value “on a cluster” is the slab's in HSE06-D3(BJ), plus the named method's less HSE06-D3(BJ)'s on H12GeSi4, which is cut from each structure around the reacting atoms, with H on its 8 cut bonds. A gas is its own cluster. Those runs are PySCF's, all-electron and scalar-relativistic (X2C), with density fitting and no counterpoise correction. The functionals are in x2c-TZVPPall with added diffuse functions, and the VV10 and rVV10 terms are evaluated on densities that were converged without them. CCSD(T) is on restricted Hartree–Fock orbitals in x2c-TZVPPall, with a frozen core, and without the empty natural orbitals that MP2 and HSE06 hardly fill. MP2 adds those orbitals and the step to x2c-QZVPPall with diffuse functions, without extrapolating. Whatever the cluster leaves out, such as most of a molecule's binding by dispersion, stays the hybrid's. As a test of the cut, the change from r²SCAN+rVV10 to HSE06-D3(BJ) in the reaction energy differs by 0.14 eV between cluster and slab, or 7% of that value. In six steps of deposition, ωB97M-V's values on a cluster lay a mean 0.07 eV (6%) from its values on the whole slab in our DFT code, mostly binding more, and 0.19 eV (25%) for one adsorption.", "zero_point_terms": "They are harmonic, from the vibrations of 9 atoms at and around the reacting bonds, with all the others held. DFT's are from central differences of 0.03 Å, which soften the turning of an X–H, so that a free H₂'s or HF's reads up to about 200i cm⁻¹. "}, "known_errors": ["Against seven measured activation energies of eliminations from silanes, halodisilanes and germanes in the gas, r²SCAN+rVV10 with zero-point terms was off by 0.18 eV on average (8%), and missed our mark on the changes between like reactions (0.28 eV off, or about 100% of their mean size). On those molecules ωB97M-V (7%) and CCSD(T) (5%) met our marks. Taking SiF₂, SiCl₂, GeCl₂ or GeBr₂ out of a whole dimer on a perfect (100) terrace needed about twice the energy that their measured desorption temperatures imply (2.1 eV or 93% more, for an assumed prefactor of 10¹⁴ per second), which missed our mark, so a real face probably loses them by another route. These checks, and any counts of repeated searches, are from calculations in our DFT code, another code. The quickest 26 of 28 steps that were searched afresh in both codes had the same sort of outcome, though in one a search found only a part of the path. Their r²SCAN+rVV10 barriers and other energies differed by a mean 0.018 eV (under 2%), and by at most 0.05 eV but for two reaction energies (0.13 and 0.28 eV), whose searches probably found different products. The other 2 weren't compared.", "In a random 44 steps with a whole barrier, a harder search from another seed moved that by a mean 0.04 eV (3%), and lowered no highest saddle by over 0.05 eV, but in two it found only a barrier 0.3 or 0.5 eV (5 or 48%) higher. Of eight with a partial or stray path, it lowered one by 1.05 eV (75% of those barriers' mean). Of 11 with no barrier, it gave a saddle in one. ", "Energies are electronic ones, extrapolated to no smearing, with no zero-point, thermal or entropy terms and no spin–orbit coupling. They hold for this slab and coverage, and the slab's size wasn't varied for this case.", "A surface that earlier steps prepared may not be in its lowest form. ", "The earlier steps leave the group in a pit, where its neighbours' new atoms can press on it, and its leaving relieves that strain. "], "doubts": ["The alloy is one random arrangement, with each layer half Ge and every dimer Si–Ge, whereas Ge gathers at a real face.", "Some of these results are doubtful; see the notes after them."], "reacting_bonds": {"mechanism_searched": "The reacting Ge atom hands H to the Si atom below it, and leaves.", "site_and_mechanism": "directly", "bonds_to_form": ["Si43–H81"], "bonds_to_break": ["Ge54–H81", "Ge54–Si43"]}, "outcome": "One saddle was found on the path. After that the new bonds are made, but what leaves had to be dragged off, and fell back when it was let go, so the path's end is no minimum. The path's end lies 0.34 eV above the saddle, so the whole step needs more than its barrier. The step's largest rise is from the surface before the step to the products apart.", "values": [{"quantity": "barrier, for a part of the step", "definition": "The energy of the saddle less that of the surface before the step.", "eV": {"r²SCAN+rVV10": 1.39, "CCSD(T) on a cluster": 1.52, "HSE06-D3(BJ)": 1.47, "rev-vdW-DF2": 1.27, "RPBE": 1.26, "ωB97M-V on a cluster": 1.51}, "agreement": "The slab's 3 methods with dispersion span 0.20 eV, or 14% of r²SCAN+rVV10's value.", "zero_point_term_to_add_eV": {"r²SCAN+rVV10": -0.08}}, {"quantity": "largest rise", "definition": "Each method's own largest rise from one state to a later one, between the reactants and the products, among the states that it calculated. In r²SCAN+rVV10 it's from the surface before the step to the products apart.", "eV": {"r²SCAN+rVV10": 2.0, "CCSD(T) on a cluster": 1.91, "HSE06-D3(BJ)": 2.09, "rev-vdW-DF2": 1.78, "RPBE": 1.26, "ωB97M-V on a cluster": 1.83}, "agreement": "The slab's 3 methods with dispersion span 0.31 eV, or 15% of r²SCAN+rVV10's value.", "zero_point_term_to_add_eV": {"r²SCAN+rVV10": -0.14}}, {"quantity": "reaction energy", "definition": "The energy of the products apart less that of the surface before the step. It's negative where the step releases energy. The surface after was relaxed from this path's end, and may not be in its lowest form.", "eV": {"r²SCAN+rVV10": 2.0, "CCSD(T) on a cluster": 1.91, "HSE06-D3(BJ)": 2.09, "rev-vdW-DF2": 1.78, "RPBE": 1.12, "ωB97M-V on a cluster": 1.83}, "agreement": "The slab's 3 methods with dispersion agree on the sign, and span 0.31 eV, or 15% of r²SCAN+rVV10's value. RPBE, without dispersion, has the same sign as r²SCAN+rVV10.", "zero_point_term_to_add_eV": {"r²SCAN+rVV10": -0.14}}], "notes": ["Where two minima follow each other on the path, the saddle between them wasn't located. They can differ in conformation or in bonding.", "A separate search over sites and conformers found no product of this equation alone that lies more than 0.05 eV below this path's.", "No rate is given, since the barrier or the vibrations that were calculated don't support one."], "states": {"about": "All of these are r²SCAN+rVV10's, unless a key names another method. An atom's number is its place in the cell, and a bonded neighbour is any atom within about 1.3 times the sum of the covalent radii, which at a saddle can be a mere contact. Energies count from the surface before the step, with any arriving gas far away. An imaginary wavenumber is from DFT's curvature along a direction that the optimiser's model gave, so its size is roughly a lower limit. Stiff vibrations are the harmonic ones above 1300 cm⁻¹, of the atoms around the reacting bonds alone. A slab's gap and edges are those of the whole thin slab at its k-points, surface states and underside included, so they aren't the material's own. Those points omit Γ, so they can overstate even the slab's gap, and serve only to compare states. Where a molecule has no bound empty level, its LUMO is a state of its box. The dipole is the whole cell's, and is positive where its positive end is on top. Bader's charges are left out where their basins were doubtful, and on a slab with covalent bonds between like atoms, where their signs can mislead. Hirshfeld's are on another scale, and are usually several times smaller. ", "in_order": [{"state": "the surface before the step", "is": "a minimum", "energy_eV": 0.0, "lengths_Å": {"Si43–H81": 3.35, "Ge54–H81": 1.53, "Ge54–Si43": 2.4}, "stiff_vibrations_per_cm": [2067, 2099, 2124, 2157], "bonded_neighbours_Å": {"Si43": "Si51 2.34, Si34 2.37, Si35 2.40, Ge54 2.40", "Ge54": "H81 1.53, H83 1.53, H78 1.54, Si43 2.40", "H81": "Ge54 1.53"}, "hirshfeld_charges_e": {"Si43": 0.01, "Ge54": 0.17, "H81": -0.06}, "gap_eV": {"r²SCAN+rVV10": 1.81, "HSE06-D3(BJ)": 2.21}, "band_edges_from_the_vacuum_eV": {"r²SCAN+rVV10": {"highest_filled": -5.11, "lowest_empty": -3.3}, "HSE06-D3(BJ)": {"highest_filled": -5.32, "lowest_empty": -3.11}}, "dipole_e_Å": -0.02}, {"state": "the path's start", "is": "a minimum", "energy_eV": 0.0, "lengths_Å": {"Si43–H81": 3.34, "Ge54–H81": 1.53, "Ge54–Si43": 2.4}}, {"state": "the saddle", "is": "a saddle", "energy_eV": 1.39, "lengths_Å": {"Si43–H81": 1.85, "Ge54–H81": 1.72, "Ge54–Si43": 2.43}, "angles_deg": {"Ge54–H81–Si43": 86, "Ge54–Si43–H81": 45}, "imaginary_wavenumber_per_cm": 387, "stiff_vibrations_per_cm": [1483, 2033, 2067, 2182], "bonded_neighbours_Å": {"Si43": "H81 1.85, Si51 2.35, Si34 2.40, Si35 2.44, Ge54 2.43", "Ge54": "H83 1.54, H78 1.54, H81 1.72, Si43 2.43", "H81": "Ge54 1.72, Si43 1.85"}, "hirshfeld_charges_e": {"Si43": 0.06, "Ge54": 0.12, "H81": -0.05}, "gap_eV": {"r²SCAN+rVV10": 1.84, "HSE06-D3(BJ)": 2.22}, "dipole_e_Å": -0.02}, {"state": "intermediate 1", "is": "a minimum", "energy_eV": 1.15, "lengths_Å": {"Si43–H81": 1.56, "Ge54–H81": 1.92, "Ge54–Si43": 2.69}}, {"state": "the path's end", "is": "no minimum, but the point to which the atoms were dragged", "energy_eV": 1.73, "lengths_Å": {"Si43–H81": 1.49, "Ge54–H81": 3.14, "Ge54–Si43": 4.11}}, {"state": "the surface after the step", "is": "a minimum", "lengths_Å": {"Si43–H81": 1.49}, "stiff_vibrations_per_cm": [2161, 2179], "bonded_neighbours_Å": {"Si43": "H81 1.49, Si51 2.34, Si35 2.36, Si34 2.37", "H81": "Si43 1.49"}, "hirshfeld_charges_e": {"Si43": 0.06, "H81": -0.07}, "gap_eV": {"r²SCAN+rVV10": 1.83, "HSE06-D3(BJ)": 2.23}, "band_edges_from_the_vacuum_eV": {"r²SCAN+rVV10": {"highest_filled": -5.09, "lowest_empty": -3.26}, "HSE06-D3(BJ)": {"highest_filled": -5.31, "lowest_empty": -3.07}}, "dipole_e_Å": 0.01}, {"state": "the leaving gas", "is": "a molecule of GeH₂", "stiff_vibrations_per_cm": [1906, 1918], "bonded_neighbours_Å": {"Ge54": "H83 1.59, H78 1.59"}, "hirshfeld_charges_e": {"Ge54": 0.23}, "homo_lumo_gap_eV": {"r²SCAN+rVV10": 2.44, "HSE06-D3(BJ)": 3.16}}]}, "structures": {"about": "Positions in Å of the reacting groups and the atoms that hold them, with the vacuum along +z. The minima and saddles are r²SCAN+rVV10's. The slab is periodic in its plane, so two bonded atoms may be printed a cell apart.", "the path's start": "Si34 5.61 8.33 12.61; Si35 2.72 10.94 12.52; Si43 4.24 9.74 13.94; Si51 5.06 11.60 15.11; Ge54 3.97 8.39 15.90; H78 5.35 8.54 16.58; H81 2.90 8.88 16.88; H83 3.78 6.89 15.64", "the saddle": "Si34 5.58 8.32 12.63; Si35 2.73 10.95 12.55; Si43 4.26 9.75 14.03; Si51 5.09 11.65 15.13; Ge54 4.09 8.54 16.14; H78 4.23 9.54 17.30; H81 3.00 9.63 15.38; H83 2.94 7.59 16.52", "the surface after the step": "Si34 5.57 8.31 12.62; Si35 2.74 11.03 12.42; Si43 4.17 9.80 13.84; Si51 5.02 11.56 15.12; H81 3.34 9.00 14.77"}, "notes_on_the_results": {"doubts": ["Another proposed path, which might be lower, came to nothing in DFT. What was to leave only moved into another bond."]}, "run_times": ["search for the lowest product with the learned potential PET-MAD and D3(BJ), 3 runs (82 to 84 atoms): 123 to 235 s each on 16 vCPUs (AMD EPYC, Intel Xeon).", "relaxations with the learned potential PET-MAD and D3(BJ) (84 atoms): 179 s on 8 vCPUs (AMD EPYC).", "search for the step's paths with the learned potential PET-MAD and D3(BJ) (84 atoms): 3,937 s on 16 vCPUs (AMD EPYC).", "starts for a second search with the learned potential PET-MAD and D3(BJ) (84 atoms): 284 s on 8 vCPUs (AMD EPYC).", "searches for saddles and their ends with a learned potential, and not DFT (84 atoms): 91 s on one shared H100.", "single points on a second search's paths with the learned potential PET-MAD and D3(BJ) (84 atoms): 38 s on 4 vCPUs (Intel Xeon).", "first guesses at the step's saddles with the learned potential PET-MAD and D3(BJ) (84 atoms): 216 s on 16 vCPUs (Intel Xeon).", "relaxations with a learned potential, and not DFT (81 atoms): 3 s on one shared H100.", "checks of the proposed structures with the learned potential PET-MAD and D3(BJ) (84 atoms): 29 s on 8 vCPUs (AMD EPYC).", "single points of a molecule or a capped cluster in HSE06-D3(BJ), ωB97M-V, r²SCAN+rVV10, in a triple-zeta basis, in PySCF, 4 runs (3 to 17 atoms): 10 to 93 s each on 8 vCPUs (AMD EPYC).", "CCSD(T) of a molecule or a capped cluster in a triple-zeta basis, with MP2 in a quadruple-zeta one, in PySCF, 4 runs (3 to 17 atoms): 9 to 287 s each on 8 vCPUs (AMD EPYC)."]}